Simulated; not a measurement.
{"property": "XPS core-level shifts at a defect", "host": "tetragonal SrTiO₃", "formula": "SrTiO3", "space_group": "I4/mcm", "defect": "Sc on a site of Ti next to Sc on a site of Ti", "symbol": "Sc_Ti–Sc_Ti(0)", "charge": 0, "series": ["Core-level shifts of Sc in tetragonal SrTiO₃", "Core-level shifts of the host's atoms around a guest on a site of Ti next to Sc on a site of Ti in tetragonal SrTiO₃"], "method": "Every value is calculated by DFT, and not measured, in the plane-wave PAW program VASP 6.6.1. The cell has 130 sites, on a lattice from r²SCAN in our DFT code, with one mean-value k-point, a cutoff of 410 eV and the PAW files O, Sc_sv, Sr_sv and Ti_sv. The start is the lowest state of this charge in an earlier search of many sites, shapes and spins, in r²SCAN and HSE06. Its relaxation is in the meta-GGA r²SCAN, as a closed shell. That state's bonds, charges and core levels are used to choose at most three atoms, within 5.5 Å of the defect. On that structure, r²SCAN, the screened hybrid HSE06 and the GGA PBEsol give each one's binding energy as the difference of two total energies (ΔSCF), without and with a whole core hole. Its electron leaves the cell, the valence electrons relax, and the atoms and the other core electrons are held. The hole has no spin, and there is no spin–orbit coupling. Such an energy holds a constant of the PAW file, so only its shift is given, from a reference in the same supercell. Our own code aligns each cell with the perfect one by its far atoms' core levels, and takes out the potential of a charged defect's images, as Kumagai and Oba's point charges (Phys. Rev. B 89, 195205) in the crystal's calculated static permittivity. Bader charges are from critic2, with the smooth valence density summed in the whole density's basins, so they can differ from all-electron ones. The warm-ups start from neutral atoms' density, which in a charged cell draws a harmless warning from VASP's mixer (BRMIX).", "definitions": "A positive shift is to a higher binding energy. It's that between two peaks of one sample, with one Fermi level, in the limit of few defects. A defect that moves the Fermi level also moves all the peaks together, which isn't counted. A charged defect's own potential is counted, with no screening by free carriers or by a nearby defect of the other sign. The initial-state part is from the Kohn–Sham core level in the ground state, and the screening part is the rest, which is negative where the electrons screen the hole better than at the reference. The final state is the one that an SCF with a closed shell reached, and there are no satellites, widths or intensities. Few atoms lie beside a dilute defect, so a shift doesn't show that its peak could be seen. A small v is a vacancy.", "lab_check": "This method missed its lab check, whose mark was a mean miss of 25%. On 36 shifts of a host's atom with one or two known bonds changed, r²SCAN's mean miss was 0.63 eV, or 56% of the measured shifts' mean size (59% in HSE06 and 52% in PBEsol). Of the 34 that were measured at 0.3 eV or more, it gave 33 the right sign and 1 almost no shift, but it gave the smaller shift of Si–H in silicon the wrong sign. All are lines of O, C, Si, Ge or As, so no metal's line was checked, and none was measured at a lone defect in a bulk crystal. They are of the same bond at a surface, at an interface or in a film, where its strain, screening and charge differ. Our shift was too large in 13 of the 14 where our defect was charged (mostly O–H), and too small in 15 of the 22 where it was neutral. On 6 shifts between two forms of a guest, mostly in heavily doped or implanted samples, r²SCAN's mean miss was 2.55 eV (89%), with every sign right. Most of that miss is from two shifts in SiO₂ between forms of opposite charge, which it made about 2.5 times too large.", "known_error": "In our tests in r²SCAN, a cell about twice as large moved 35 shifts at 16 charged defects by a mean 0.02 eV (1.5% of their mean size) and at most 0.08, and 12 shifts at 6 neutral ones by a mean 0.04 eV (6%) and at most 0.15, at a deep defect in silicon. A cutoff of 600 eV with harder PAW files for the light elements moved 20 shifts by a mean 0.01 eV (0.7%). Like atoms' core levels in the perfect cells differ by up to 0.04 eV, and mostly by under 0.01, so a shift of under 0.1 eV means little. Searching 61 defects again, with three times the random moves, found a lower state at 7 of their 183 stable charges (4%).", "lines": [{"line": "Sc 2p", "atom": "Sc1", "which": "the defect's own Sc", "neighbours_in_r²SCAN": "6 O at 1.98 to 2.55 Å", "Bader_charge_in_r²SCAN_e": 2.02, "against": "the line of Sc_Ti(-1) in the same crystal", "shift_eV": {"r²SCAN": 0.08, "HSE06": 0.07, "PBEsol": 0.08}, "agreement_between_methods": "The three methods agree that it's within 0.1 eV of zero. They span 0.01 eV.", "parts_in_r²SCAN_eV": {"initial_state": 0.14, "screening": -0.06}, "alignment_and_images_included_in_r²SCAN_eV": -0.02, "reference_sites_in_r²SCAN": [{"neighbours": "6 O at 2.04 to 2.05 Å", "Bader_charge_e": 2.04}]}, {"line": "Sc 2p", "atom": "Sc2", "which": "the defect's own Sc", "neighbours_in_r²SCAN": "6 O at 2.02 to 2.09 Å", "Bader_charge_in_r²SCAN_e": 2.05, "against": "the line of Sc_Ti(-1) in the same crystal", "shift_eV": {"r²SCAN": 0.01, "HSE06": 0.0, "PBEsol": 0.02}, "agreement_between_methods": "The three methods agree that it's within 0.1 eV of zero. They span 0.02 eV.", "parts_in_r²SCAN_eV": {"initial_state": 0.01, "screening": 0.0}, "alignment_and_images_included_in_r²SCAN_eV": -0.02, "reference_sites_in_r²SCAN": [{"neighbours": "6 O at 2.04 to 2.05 Å", "Bader_charge_e": 2.04}]}, {"line": "O 1s", "atom": "O3", "which": "the O whose bonds the defect changes most, or one of several such, which is on or near a site of its own, 2.0 Å from the nearest part of the defect", "neighbours_in_r²SCAN": "2 Sc at 1.98 to 2.02 Å and 2 Sr at 2.47 to 2.56 Å", "Bader_charge_in_r²SCAN_e": -1.4, "against": "the line of O on the same kind of site in the perfect crystal", "shift_eV": {"r²SCAN": -0.44, "HSE06": -0.51, "PBEsol": -0.4}, "shift_from_the_mean_line_of_all_its_sites_eV": {"r²SCAN": -0.45, "HSE06": -0.52, "PBEsol": -0.4}, "agreement_between_methods": "The three methods agree on the sign. They span 0.11 eV, or 24% of their mean size.", "parts_in_r²SCAN_eV": {"initial_state": -0.72, "screening": 0.28}, "alignment_and_images_included_in_r²SCAN_eV": -0.04, "reference_sites_in_r²SCAN": [{"is_this_atom's": true, "share": 0.67, "neighbours": "2 Ti at 1.96 Å and 4 Sr at 2.67 to 2.85 Å", "Bader_charge_e": -1.31, "shift_from_the_mean_eV": 0.0}, {"share": 0.33, "neighbours": "2 Ti at 1.96 Å and 4 Sr at 2.76 Å", "Bader_charge_e": -1.31, "shift_from_the_mean_eV": 0.01}]}], "structure_in_r²SCAN": {"shape": "One Sc lies on a 6-fold site of Ti, with 6 O at 1.98 to 2.55 Å. One Sc lies on a 6-fold site of Ti, with 6 O at 2.02 to 2.09 Å. Those two atoms are 3.85 Å apart. Of the host's other atoms, these have drawn together: O–O from 2.77 to 1.51 Å.", "largest_force_eV_per_Å": 0.03, "triplet_above_the_closed_shell_at_this_structure_and_k_point_eV": 2.72, "nearest_and_most_shifted_atoms": {"columns": "atom, x, y and z (Å from the defect's middle), Bader charge (e), and initial-state shift (eV; O 1s, Sc 2p, Sr 3d and Ti 2p) from its own site in the perfect crystal, or for one of the defect's own atoms from its reference", "rows": ["Sc1 -1.356 1.368 0.045 +2.02 +0.14", "Sc2 1.356 -1.368 -0.045 +2.05 +0.01", "O3 -0.091 -0.042 -0.538 -1.40 -0.72", "O4 -1.124 1.218 2.010 -1.33 -0.13", "O5 -2.883 0.014 -0.009 -1.33 -0.16", "O6 0.129 2.752 -0.185 -1.33 -0.15", "O7 -2.714 2.887 0.197 -1.30 -0.24", "O8 0.027 -2.927 -0.046 -1.32 -0.19", "O9 2.763 0.122 0.077 -1.32 -0.21", "O10 1.676 -1.585 -2.068 -1.30 -0.32", "O11 1.191 -1.268 2.028 -1.32 -0.16", "O12 2.885 -2.779 0.189 -1.31 -0.22", "O13 -2.000 1.924 -2.357 -0.75 +2.52", "Sr14 1.506 1.370 -1.958 +1.61 -0.15", "Sr15 -4.131 1.340 1.938 +1.62 +0.01", "Sr16 -1.320 4.140 1.963 +1.62 +0.04", "Sr17 -4.315 1.286 -1.914 +1.61 -0.31", "O18 -2.653 2.553 -3.567 -0.76 +2.67", "O19 0.113 0.010 -3.680 -1.27 +0.41", "Ti20 -1.208 1.199 -4.061 +2.22 -0.35"]}, "references": {"Sc_Ti(-1)": "One Sc lies on a 6-fold site of Ti, with 6 O at 2.04 to 2.05 Å."}, "primitive_cell_Å": ["-5.5178 0.0000 0.0000", "0.0000 -5.5178 0.0000", "2.7589 2.7589 3.9129"], "supercell_matrix": [[-2, 1, 0], [-1, -1, 1], [2, 1, 3]], "nearest_image_Å": 12.3}, "run_times": ["r²SCAN relaxation in VASP, with core levels and a triplet's single point, 2 runs (130 atoms): 1,336 to 1,595 s each on 16 vCPUs (AMD EPYC).", "r²SCAN relaxation of the perfect cell in VASP, with core levels and Bader charges (130 atoms): 259 s on 16 vCPUs (AMD EPYC).", "r²SCAN single point in VASP, and its Bader charges in critic2, 3 runs (130 atoms): 253 to 336 s each on 16 vCPUs (AMD EPYC).", "r²SCAN single points without a core hole and with each, in VASP, from a semilocal warm-up, 3 runs (130 atoms): 551 to 1,077 s each on 16 vCPUs (AMD EPYC, Intel Xeon).", "HSE06 single point without a core hole, in VASP, from a semilocal warm-up, 3 runs (130 atoms): 1,030 to 1,361 s each on 16 vCPUs (AMD EPYC, Intel Xeon).", "HSE06 single point with a core hole, in VASP, from a semilocal warm-up, 6 runs (130 atoms): 908 to 1,622 s each on 16 vCPUs (AMD EPYC).", "PBEsol single points without a core hole and with each, in VASP, from a semilocal warm-up, 3 runs (130 atoms): 331 to 1,056 s each on 16 vCPUs (AMD EPYC, Intel Xeon).", "PBEsol single point without a core hole, in VASP, from a semilocal warm-up (130 atoms): 203 s on 16 vCPUs (AMD EPYC)."]}